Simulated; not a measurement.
{"material": "amorphous SiO₂/largely crystalline HfO₂ with an oxide layer of 75% Al and 25% Ga", "family": "dipole layers between amorphous silica and largely crystalline hafnia", "design": {"dopant": "Ga", "codopant": "Al", "share": 75}, "added_cations_1e14_per_cm2": {"Al": 5.44, "Ga": 1.81}, "method": "Learned potentials made this structure. NEP89 quenched the two films, and PET-MAD relaxed them, and then, with every mass set to 25 u, melted the middle of the stack at 5000 K, held it at 3200 K for 4.5 ps, cooled it to 1400 K in 9 ps and then to 100 K, and relaxed it. r²SCAN at 500 eV (PAW, Γ point, dipole correction) then relaxed it for up to 12 steps, towards 0.12 eV/Å. Atoms tagged 0 stayed where the potentials put them, and those tagged 2 moved as one body. The undoped stacks' and crystalline oxides' values were calculated beforehand in the DFT code, with the same PAW files. A threshold shift is the vacuum step of a blank, which is the same stack with a layer of HfO₂, less this stack's.", "check_against_measurements": "This method missed its check: for six elements, differences between mean shifts were 0.32 V off, where 0.25 was allowed and predicting no change gives 0.44. That supports a large change's direction, and not its size. The other quantities are unchecked. Measured with Al alone, in other stacks: +40 mV for each 10¹⁴/cm² (Suarez-Segovia et al., IEEE Electron Device Letters), and +0.12 V for 0.56 nm of its oxide (Zheng et al., IEEE Transactions on Electron Devices, 2022). No measured shift was compared for Ga.", "limits": "There is no silicon channel, gate metal or fixed charge, and the layer was put at the interface by hand. The potentials have no explicit long-range electrostatics. PET-MAD's energies favour large dipoles more than r²SCAN's do, so it probably exaggerates differences between layers. The slab's free faces can set its gap. The melt's height is fixed by an assumed volume for each oxide, which the added thickness mostly repeats.", "note": "This is one small glass. Its step scatters from glass to glass by 0.6 to 1.2 V, depending on the layer, so only the mean of many is a prediction. A state's shares are as the DFT code divides it among the atoms, and another division would give other shares.", "zero_of_the_shifts": "The blank only adds HfO₂ to HfO₂, which should shift nothing, yet its vacuum step lies 0.26 ± 0.05 V from that of the stack with no layer, for an unknown cause. So the zero of these shifts is unsure by about that much, and those from the blank were mostly more negative than the measured ones.", "threshold_shift_of_all_cells_V": {"mean": 0.193, "standard_error": 0.076, "cells": 128, "mean_from_the_stack_with_no_layer": 0.458}, "r2SCAN": {"vacuum_step_hafnia_less_silica_eV": -2.604, "slab_gap_eV": 3.529, "highest_filled_state_shares": {"O": 0.96, "Si": 0.02, "Hf": 0.0, "Ga": 0.01, "Al": 0.02}, "lowest_empty_state_shares": {"O": 0.43, "Si": 0.0, "Hf": 0.53, "Ga": 0.02, "Al": 0.01}, "threshold_shift_V": 0.964, "largest_force_left_eV_per_angstrom": 0.393, "dopants": {"Al": {"effective_coordination_number": 4.13, "oxygen_bond_angstrom": 1.792, "share_of_its_oxygens_on_Si": 0.15, "share_of_its_oxygens_on_Hf": 0.7}, "Ga": {"effective_coordination_number": 3.73, "oxygen_bond_angstrom": 1.865, "share_of_its_oxygens_on_Si": 0.14, "share_of_its_oxygens_on_Hf": 0.57}}, "Si_O_Si_bridges": 45, "oxygens_on_one_Si": 6, "O_O_bonds": 0}, "HSE06_on_that_structure": {"vacuum_step_hafnia_less_silica_eV": -2.712, "slab_gap_eV": 4.676}, "structure_from_the_learned_potentials": {"cell_angstrom": [10.5, 10.5, 29.0], "elements": "O O Si O Si O Si O O O O Si O Si O O Si O O O O O O Si O O O O Si O O O Si Si Si O O Si O O Si O Si O O Si Si O O Si O Si Si O Si Si O O O O O O O O O O O Si O O Si Si O O Hf Hf O O O Hf Hf O O O O Hf Hf O Hf O Hf Hf O O O O O O O Hf Hf O O O O O O O O O Hf Hf O O O Hf Hf O O Hf O Hf O O O O Hf O Hf Hf O Hf Hf O O O O O Hf O Hf O O O O O O O O O Ga O Al O O Al Al Al O O Al Al Ga O", "tags": "00001100111011010101000000110000100001011011001110101111010001100100101011122122111212212221211121221111211112211212122221222111222112221212122111111111111111111111", "positions_angstrom": [[2.664, 7.051, 7.716], [5.564, 3.476, 8.188], [6.219, 0.589, 7.218], [2.446, 10.055, 9.128], [4.164, 4.693, 12.905], [5.102, 8.638, 11.632], [6.163, 3.412, 6.687], [1.375, 8.033, 5.683], [8.008, 10.377, 10.764], [6.596, 6.771, 10.293], [10.084, 7.7, 12.579], [8.824, 4.387, 7.505], [4.919, 5.957, 12.178], [5.364, 2.352, 11.65], [7.292, 1.156, 8.33], [0.569, 5.534, 11.39], [5.41, 6.345, 6.194], [3.977, 7.106, 10.041], [6.736, 7.254, 5.884], [0.157, 10.1, 10.284], [0.376, 8.959, 7.935], [8.032, 5.595, 8.185], [9.531, 3.603, 8.745], [0.558, 3.048, 8.767], [3.46, 4.846, 8.766], [6.916, 9.828, 6.483], [5.155, 3.358, 12.933], [6.758, 2.257, 10.818], [0.179, 8.973, 6.336], [4.008, 6.889, 5.5], [3.392, 2.081, 8.788], [5.607, 4.732, 5.87], [1.205, 4.087, 11.656], [7.649, 8.38, 6.675], [3.836, 6.4, 8.643], [9.908, 4.815, 6.365], [5.872, 1.86, 6.221], [9.564, 0.412, 11.064], [5.21, 6.528, 7.792], [1.137, 7.821, 10.269], [0.173, 1.869, 13.527], [7.77, 8.082, 8.286], [5.215, 7.134, 11.087], [9.192, 6.91, 10.194], [9.162, 8.438, 6.038], [3.307, 0.58, 8.165], [7.88, 6.815, 9.284], [10.111, 0.685, 12.544], [0.27, 3.272, 12.718], [0.934, 4.253, 6.259], [2.699, 4.318, 12.284], [4.21, 3.451, 9.051], [7.699, 1.297, 9.922], [5.047, 0.81, 12.059], [1.085, 9.181, 9.376], [5.164, 9.813, 12.758], [0.987, 2.714, 5.638], [4.487, 3.248, 10.615], [1.383, 4.032, 7.788], [1.86, 5.415, 5.626], [4.829, 0.07, 7.914], [1.211, 3.217, 10.255], [9.241, 1.79, 10.234], [2.594, 0.757, 6.71], [7.766, 3.491, 6.706], [9.568, 1.764, 14.742], [0.278, 0.039, 5.83], [2.464, 6.873, 6.096], [3.965, 9.72, 13.836], [0.528, 1.597, 8.019], [10.489, 7.032, 11.174], [1.073, 1.298, 6.489], [7.685, 5.747, 17.562], [4.895, 5.535, 17.573], [8.559, 5.11, 19.295], [2.403, 8.753, 23.08], [0.933, 8.756, 21.686], [3.996, 3.18, 16.43], [8.903, 8.764, 21.479], [2.405, 1.751, 23.079], [8.737, 8.861, 19.483], [9.926, 0.031, 19.757], [4.912, 6.884, 19.853], [1.257, 0.004, 23.5], [10.275, 5.478, 18.328], [2.404, 5.249, 23.077], [10.321, 3.502, 21.964], [4.814, 3.608, 19.658], [7.658, 5.254, 23.064], [3.702, 7.002, 23.449], [5.067, 7.003, 21.974], [3.504, 1.749, 19.347], [3.701, 0.002, 23.455], [5.099, 1.597, 18.014], [2.11, 5.741, 17.677], [4.838, 8.65, 18.101], [8.904, 1.753, 21.482], [1.67, 8.37, 17.914], [0.936, 5.252, 21.681], [5.065, 0.003, 21.976], [3.583, 5.31, 19.337], [7.596, 6.934, 19.755], [4.743, 10.477, 19.873], [0.583, 7.548, 15.295], [3.65, 8.757, 21.494], [3.609, 7.703, 15.838], [9.988, 3.249, 19.573], [0.014, 10.465, 17.004], [2.857, 10.49, 16.398], [6.179, 8.754, 21.68], [5.068, 3.502, 21.973], [0.949, 3.812, 18.093], [2.356, 3.675, 19.502], [6.181, 1.751, 21.687], [3.901, 5.16, 14.439], [10.322, 7.004, 21.962], [3.376, 8.684, 19.478], [8.954, 7.006, 23.432], [6.511, 0.001, 23.498], [7.656, 8.755, 23.065], [8.907, 5.255, 21.479], [6.278, 7.11, 18.25], [1.257, 3.503, 23.5], [8.952, 0.006, 23.442], [3.653, 1.75, 21.493], [1.919, 1.775, 17.916], [2.444, 2.099, 15.878], [7.478, 3.394, 18.926], [7.659, 1.752, 23.07], [10.319, 0.006, 21.967], [3.701, 3.499, 23.449], [6.064, 10.336, 18.13], [8.576, 1.63, 19.348], [6.181, 5.254, 21.679], [6.512, 3.507, 23.495], [1.26, 7.001, 23.495], [2.351, 6.91, 19.906], [8.952, 3.505, 23.435], [9.024, 0.318, 15.91], [3.653, 5.249, 21.493], [5.691, 3.52, 17.428], [0.935, 1.754, 21.684], [6.513, 7.005, 23.493], [7.371, 0.022, 19.737], [8.675, 6.193, 14.654], [7.874, 1.036, 17.419], [7.504, 8.73, 17.859], [1.644, 1.582, 14.138], [10.177, 7.441, 19.809], [8.606, 8.987, 15.106], [1.913, 7.242, 16.328], [6.544, 9.466, 13.52], [9.692, 7.533, 14.286], [6.321, 7.046, 15.728], [2.338, 10.391, 19.339], [4.022, 9.472, 15.533], [6.83, 8.734, 15.049], [1.589, 10.317, 17.709], [6.661, 4.114, 15.852], [1.02, 3.423, 16.21], [7.579, 5.603, 15.765], [0.972, 6.846, 18.777], [4.652, 6.16, 15.678], [5.752, 9.803, 16.052]]}, "structure_after_r2SCAN": {"cell_angstrom": [10.5, 10.5, 29.0], "elements": "O O Si O Si O Si O O O O Si O Si O O Si O O O O O O Si O O O O Si O O O Si Si Si O O Si O O Si O Si O O Si Si O O Si O Si Si O Si Si O O O O O O O O O O O Si O O Si Si O O Hf Hf O O O Hf Hf O O O O Hf Hf O Hf O Hf Hf O O O O O O O Hf Hf O O O O O O O O O Hf Hf O O O Hf Hf O O Hf O Hf O O O O Hf O Hf Hf O Hf Hf O O O O O Hf O Hf O O O O O O O O O Ga O Al O O Al Al Al O O Al Al Ga O", "tags": "00001100111011010101000000110000100001011011001110101111010001100100101011122122111212212221211121221111211112211212122221222111222112221212122111111111111111111111", "positions_angstrom": [[2.664, 7.051, 7.716], [5.564, 3.476, 8.188], [6.219, 0.589, 7.218], [2.446, 10.055, 9.128], [4.266, 4.67, 12.858], [5.119, 8.63, 11.536], [6.163, 3.412, 6.687], [1.375, 8.033, 5.683], [8.051, 10.462, 10.788], [6.658, 6.741, 10.297], [10.3, 7.771, 12.426], [8.824, 4.387, 7.505], [5.037, 5.969, 12.219], [5.526, 2.408, 11.543], [7.292, 1.156, 8.33], [0.64, 5.516, 11.344], [5.41, 6.345, 6.194], [3.993, 7.022, 10.078], [6.736, 7.254, 5.884], [0.159, 9.939, 10.334], [0.376, 8.959, 7.935], [8.032, 5.595, 8.185], [9.531, 3.603, 8.745], [0.558, 3.048, 8.767], [3.46, 4.846, 8.766], [6.916, 9.828, 6.483], [5.256, 3.323, 12.893], [6.947, 2.429, 10.75], [0.179, 8.973, 6.336], [4.008, 6.889, 5.5], [3.392, 2.081, 8.788], [5.607, 4.732, 5.87], [1.295, 4.091, 11.62], [7.649, 8.38, 6.675], [3.836, 6.4, 8.643], [9.908, 4.815, 6.365], [5.872, 1.86, 6.221], [9.641, 0.392, 11.044], [5.21, 6.528, 7.792], [1.254, 7.729, 10.126], [0.474, 1.848, 13.45], [7.77, 8.082, 8.286], [5.272, 7.109, 11.057], [9.258, 6.892, 10.147], [9.162, 8.438, 6.038], [3.307, 0.58, 8.165], [7.923, 6.813, 9.268], [10.273, 0.728, 12.492], [0.394, 3.283, 12.713], [0.934, 4.253, 6.259], [2.793, 4.334, 12.256], [4.21, 3.451, 9.051], [7.805, 1.35, 9.881], [5.258, 0.833, 11.78], [1.121, 9.142, 9.346], [5.376, 9.878, 12.54], [0.987, 2.714, 5.638], [4.565, 3.297, 10.597], [1.383, 4.032, 7.788], [1.86, 5.415, 5.626], [4.829, 0.07, 7.914], [1.268, 3.209, 10.238], [9.393, 1.742, 10.146], [2.594, 0.757, 6.71], [7.766, 3.491, 6.706], [10.088, 1.631, 14.82], [0.278, 0.039, 5.83], [2.464, 6.873, 6.096], [4.28, 9.953, 13.713], [0.528, 1.597, 8.019], [10.6, 7.012, 11.055], [1.073, 1.298, 6.489], [7.971, 5.857, 17.262], [5.282, 5.871, 17.335], [9.032, 5.444, 18.963], [2.888, 9.121, 22.708], [1.418, 9.124, 21.314], [4.086, 3.412, 16.986], [9.389, 9.132, 21.107], [2.89, 2.119, 22.707], [9.347, 9.257, 19.035], [10.45, 0.46, 19.48], [5.389, 7.246, 19.494], [1.743, 0.372, 23.129], [10.707, 5.843, 17.964], [2.89, 5.617, 22.705], [10.806, 3.87, 21.592], [5.282, 3.967, 19.366], [8.143, 5.622, 22.692], [4.188, 7.37, 23.078], [5.552, 7.371, 21.602], [3.916, 2.16, 18.797], [4.186, 0.37, 23.083], [5.767, 1.932, 17.671], [2.542, 6.025, 17.359], [5.293, 8.967, 17.7], [9.389, 2.121, 21.11], [2.243, 8.656, 17.569], [1.421, 5.62, 21.309], [5.55, 0.371, 21.605], [3.985, 5.628, 19.011], [8.124, 7.297, 19.329], [5.23, 10.799, 19.477], [0.936, 7.777, 15.112], [4.135, 9.125, 21.122], [4.093, 7.852, 15.48], [10.405, 3.643, 19.213], [0.197, 10.165, 17.121], [3.284, 10.795, 16.196], [6.665, 9.122, 21.309], [5.554, 3.87, 21.602], [1.388, 4.162, 17.699], [2.743, 3.951, 19.182], [6.667, 2.119, 21.315], [4.048, 5.071, 14.439], [10.808, 7.372, 21.591], [3.858, 9.044, 19.103], [9.44, 7.374, 23.06], [6.997, 0.369, 23.127], [8.142, 9.123, 22.694], [9.393, 5.623, 21.107], [6.733, 7.431, 17.904], [1.742, 3.871, 23.129], [9.438, 0.374, 23.07], [4.139, 2.118, 21.121], [1.962, 1.996, 17.473], [2.819, 2.423, 15.602], [7.893, 3.7, 18.671], [8.144, 2.12, 22.698], [10.804, 0.374, 21.595], [4.187, 3.867, 23.078], [6.564, 10.642, 17.84], [9.052, 1.964, 19.044], [6.667, 5.622, 21.308], [6.998, 3.875, 23.123], [1.745, 7.369, 23.123], [2.824, 7.245, 19.571], [9.437, 3.873, 23.063], [9.36, 0.17, 15.835], [4.139, 5.617, 21.122], [6.191, 3.878, 17.356], [1.421, 2.122, 21.313], [6.999, 7.373, 23.122], [7.896, 0.297, 19.421], [9.179, 6.126, 14.506], [8.376, 1.326, 17.154], [8.018, 9.063, 17.457], [2.011, 1.666, 13.95], [10.7, 7.803, 19.456], [8.932, 8.984, 14.786], [2.394, 7.49, 15.968], [6.814, 9.491, 13.162], [10.032, 7.575, 14.121], [6.7, 7.239, 15.403], [2.823, 10.775, 18.972], [4.464, 9.695, 15.39], [7.162, 8.888, 14.708], [1.918, 10.574, 17.442], [6.645, 4.506, 15.519], [1.488, 3.816, 15.788], [7.862, 5.779, 15.458], [1.463, 7.183, 18.421], [5.067, 6.193, 15.41], [6.241, 10.078, 15.72]]}, "run_times": ["melt and quench of 2 cells with the learned potential PET-MAD, 64 runs (164 atoms): 2,020 to 6,448 s each on 4 vCPUs (AMD EPYC, Intel Xeon).", "r²SCAN relaxation, 128 runs (164 atoms): 102 to 666 s each on 16 vCPUs (AMD EPYC, Intel Xeon).", "HSE06 single point, 4 runs (164 atoms): 408 to 1,128 s each on 16 vCPUs (AMD EPYC, Intel Xeon)."]}